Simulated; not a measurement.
{"formula": "BaAu4In6", "space_group": "P-6m2", "property": "Bader charges", "method": {"name": "r²SCAN, with Bader's analysis of the density", "program": "our DFT code", "known_error": "In our tests on over 100 crystals, our DFT code's and VASP's mean charges of an element differed by 0.01 e in the median, and by about 0.3 e at most, in perchlorates, where our DFT code's match a calculation with all the electrons."}, "notes": ["Sites are numbered by element in the order of the structure's list, and are given only where an element's atoms differ by 0.05 e or more.", "A Bader charge is not an oxidation state: in a salt it's usually smaller, and in an alloy it also counts how the atoms share the space.", "Our own script averages the atoms' charges, and gives any maximum of the density on a bond between two like atoms of a non-metal or metalloid to those atoms.", "Electrons between the atoms, as in an electride, count as an atom's unless the density has a maximum there.", "The values leave out spin–orbit coupling."], "values": {"mean_charges_e": {"Ba": 1.32, "Au": -1.01, "In": 0.45}, "charges_of_unlike_sites_e": {"Au1": -1.21, "Au2": -0.94, "In1": 0.51, "In2": 0.4}, "mean_basin_volumes_Å3": {"Ba": 27.4, "Au": 26.1, "In": 21.1}}, "structure": {"cell": {"a": 8.138, "c": 4.509}, "sites": [["Ba", "1a", 0, 0, 0], ["Au", "1c", "1/3", "2/3", 0], ["Au", "3k", 0.7989, 0.2011, 0.5], ["In", "3j", 0.536, 0.464, 0], ["In", "3k", 0.1996, 0.8004, 0.5]], "relaxed_in": "r²SCAN", "starting_structure": "a calculated one from the Alexandria database"}, "ground_state": {"method": "r²SCAN", "program": "our DFT code", "energy_above_hull_meV_per_atom": 20, "magnetic_order": "none"}, "run_times": {"this_property": ["Our DFT code, r²SCAN single point with Bader charges (11 atoms, 396 k-points): 43 s on 4 vCPUs (AMD EPYC)."]}}